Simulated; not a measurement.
{"formula": "SrCaCr(PO4)2", "space_group": "P-1", "property": "refractive index and optical absorption", "method": {"name": "r²SCAN+U by independent particles, moved to HSE06's gap, without excitons, local fields, phonons or spin–orbit coupling", "program": "dft", "known_error": "We have no test on magnets, and in our tests on 54 other crystals with direct gaps over 1.2 eV, it missed the refractive index measured below the gap by 3% on average."}, "notes": ["In a magnet one shift for all transitions is crude, and those within an ion's own shell, which colour many such crystals, are missing.", "The onsets share the error of HSE06's gap. In our tests on 44 magnetic insulators of 3d metals, HSE06 missed the measured gap, mostly an edge of absorption, by 0.7 eV on average, and was usually too wide.", "Coordinates of k are in the reciprocal axes of the conventional cell.", "The remaining notes are on the crystal's structure and ground state.", "In our tests on oxides, the gap in r²SCAN with a U missed measured ones by 0.5 eV on average, and was about as often too wide as too narrow.", "r²SCAN+U can choose the wrong magnetic order, or give one to a crystal that really has none."], "structure": {"cell": {"a": 5.87, "b": 6.677, "c": 9.322, "alpha": 107.83, "beta": 105.42, "gamma": 95.33}, "sites": [["Sr", "2i", 0.1939, 0.1989, 0.4257], ["Ca", "2i", 0.4665, 0.5813, 0.8282], ["Cr", "2i", 0.1373, 0.8469, 0.037], ["P", "2i", 0.131, 0.5914, 0.2738], ["P", "2i", 0.3622, 0.0273, 0.7886], ["O", "2i", 0.1086, 0.4063, 0.117], ["O", "2i", 0.0704, 0.4552, 0.658], ["O", "2i", 0.1859, 0.9081, 0.8465], ["O", "2i", 0.1184, 0.8, 0.2374], ["O", "2i", 0.2413, 1.0032, 0.6181], ["O", "2i", 0.381, 0.5931, 0.3827], ["O", "2i", 0.4152, 0.0883, 0.1961], ["O", "2i", 0.4594, 0.2632, 0.8994]], "relaxed_in": "r²SCAN+U (U = 1 eV on Cr)", "starting_structure": "a calculated one from the Materials Project"}, "values": {"refractive_index_at_long_wavelengths": 1.68, "electronic_permittivity": 2.83, "refractive_index_at_589_nm": 1.7, "refractive_index_at_589_nm_by_polarisation": {"at 51° from c": 1.69, "at 48° from b": 1.69, "at 42° from a": 1.71}, "birefringence_at_long_wavelengths": 0.02, "birefringence_at_589_nm": 0.023, "abbe_number": 63, "onset_of_direct_absorption_at_1_per_μm_eV": 4.97, "onset_above_band_gap_eV": 0.03, "onset_of_direct_absorption_at_10_per_μm_eV": 5.86, "direct_absorption_at_589_nm_per_μm": 0, "efficiency_of_an_ideal_solar_cell_0.5_μm_thick_by_direct_absorption_percent": 0.0}, "ground_state": {"method": "r²SCAN+U", "program": "dft", "energy_above_hull_meV_per_atom": 34, "magnetic_order": "antiferromagnetic"}, "notes_on_the_results": {"notes": ["Every transition is moved up by 1.74 eV, which makes the least direct gap 4.96 eV, as in HSE06. That is also its band gap, to within 0.02 eV.", "The transition across r²SCAN+U's least direct gap, at the zone-boundary point k = (0, 0.5, −0.5), is forbidden or nearly so: its Kane energy 2|p|²/m is under 0.01 eV. No transition at that point up to 3.0 eV higher has a mean Kane energy of 1 eV.", "Some polarisation reaches 1 per μm at 4.96 eV, and each has done so by 5.60 eV. But they don't all reach it at once until 6.39 eV.", "Up to 12 eV, the mean ε₂, smoothed, has peaks of 0.78 at 6.0 eV, 0.43 at 6.5 eV and 0.76 at 7.6 eV."]}, "run_times": {"this_property": ["HSE06 single point with band energies (26 atoms, 20 k-points, bands at 7 k-points, spin-polarised): 2.1 min on 16 vCPUs (AMD EPYC).", "r²SCAN+U single point with independent-particle optics, 2 runs (26 atoms, 140 k-points, spin-polarised): 3.0 min (1 k-point for the optics, 70 empty bands) and 24 min (103 empty bands) on 16 vCPUs (AMD EPYC).", "Together these used 7.8 vCPU-hours."]}}